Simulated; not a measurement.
{"step": "Si–H + H₂S → Si–SH + H₂", "site": "a dangling bond on Si, backed by two Ge and one O", "place": "0.4 Å into the Si₀.₇₅Ge₀.₂₅ from interface 4, the lower (001) face of Si₀.₇₅Ge₀.₂₅ under SiO₂", "stack": "HfO₂/SiO₂ on Si₀.₇₅Ge₀.₂₅(001)", "series": ["a molecule that takes the H off one passivated site (at H114, a dangling bond on Si, backed by two Ge and one O) in a stack of HfO₂/SiO₂ on Si₀.₇₅Ge₀.₂₅(001), by the molecule", "the step X–H + H₂S → X–SH + H₂ (X is the site's own atom), at the dangling bonds in a stack of HfO₂/SiO₂ on Si₀.₇₅Ge₀.₂₅(001)", "X–H + H₂S → X–SH + H₂ (X is the site's own atom), at the dangling bond that H114 leaves in a stack of HfO₂/SiO₂ on Si(001), and in stacks of the same bonding, by the channel's share of Ge"], "model": "The clean cell has 289 atoms and is 10.9 × 10.9 Å in the plane. It repeats 16 Å of Si₀.₇₅Ge₀.₂₅, 6 Å of amorphous SiO₂, 10 Å of amorphous HfO₂ and 6 Å of amorphous SiO₂, with no vacuum. The cell is a periodic stack of 16 Å of Si₀.₇₅Ge₀.₂₅(001), at Si's r²SCAN lattice in the plane, and 10 Å of amorphous HfO₂, of about 9.5 g/cm³, with 6 Å of amorphous SiO₂ between them on each side. The alloy is ordered, and its outermost plane on each face is all Si. The channel's two faces have 24 Si–O and 4 Si–H bonds, and 2 Si–Si between their own atoms. The film has just enough oxygen to close every shell. The learned potentials NEP89 and PET-MAD melted the film and cooled it over about 160 ps, with restraints that kept the faces' chosen bonds, the layers and a small dipole, and kept it from crystallising. It was chosen from several such quenches for a clean gap and a weak field in the channel, in r²SCAN, as HfO₂/SiO₂ on Si(001), whose elements were then changed. r²SCAN made and undid 12 defects in it, to let it settle, and relaxed its atoms and its period. A real interface has many local structures, and this is only one model.", "method": "Plane-wave PAW DFT in our DFT code, with waves that fade out about a cutoff of 510 eV and end at 561, the one k-point (¼, ¼, ¼) and 0.01 eV of Gaussian smearing. A model of springs sketched routes for this step, with its possible partners and the sides from which they meet. A learned potential followed those, and proposed 4 routes. The meta-GGA r²SCAN took a single point at each one's top, and relaxed the ends of each, with all atoms free in a fixed lattice. It ran a climbing-image nudged elastic band of five inner images on 3 of them, and the one with about the lowest top is given, with a preference for the named bonds and for low ends. The screened hybrid HSE06 then relaxed that route's ends and band again. The values in the double range-separated hybrid HISS are single points on HSE06's structures. The values in r²SCAN+rVV10 and the GGA RPBE are single points on r²SCAN's structures. The periodic images of each stage's fitted dipole are removed by this study's own model of layered dielectrics. Every functional's start, top and end were solved with a search for lower electronic states. This is one step at one site of one model, and another mechanism can be lower. The energies have no vibrations, tunnelling or temperature.", "known_errors": "Against 10 measured activation energies of H₂'s reaction with dangling bonds and of the H's loss, with zero-point terms, HSE06 was 0.35 eV off on average (16% of their size). That missed our marks, but beat predicting no change between like cases. The others' mean misses were: HISS 0.36 eV (17%), r²SCAN 0.39 eV (18%). At the Si and Ge of a channel, its barriers counted from H₂ in the gas were on average 0.33 eV too low (21%), and its energies to free an H atom 0.48 eV too high (18%). Some of the measured barriers count from H₂ dissolved in the oxide, which could move that first error by 0.1 eV (6%) either way. Those are all in Si, SiGe, SiC or SiO₂, and no other material's, passivant's or step's energy was checked. In 162 cases drawn at random, a wider search from another seed found a top over 0.1 eV lower in r²SCAN for 11, by up to 1.05 eV (65% of its barrier). In 124 cases, VASP's r²SCAN barrier on the same structures differed by 0.01 eV on average (0.9%).", "notes": ["In HSE06 the path passes a well of at least 0.23 eV, so it is more than one step, and only one of its tops was climbed.", "In r²SCAN another route's end, with the products placed otherwise, lies 0.26 eV under this one's, so the barrier from there is that much higher."], "conventions": "The reaction energy is the end's less the start's. Each is this route's own local minimum, with the reactants or the products side by side, and their lowest form can lie well under it. Atoms keep their numbers in the clean stack, but for added ones and the site's own H, which follow those, and z runs across the layers. Each near atom is given in one periodic image, so a bond may cross the cell's edge. An IAO charge is an atom's charge in our DFT code's intrinsic atomic orbitals.", "bonds_in_HSE06": {"broken": ["Si4–H290", "Hf266–S291", "S291–H293"], "formed": ["Si4–S291", "H290–H293"]}, "barrier_eV": {"HSE06": 1.62, "HISS": 1.75, "r²SCAN": 1.53, "r²SCAN+rVV10": 1.51, "RPBE": 1.44}, "reverse_barrier_eV": {"HSE06": 1.14, "HISS": 1.18, "r²SCAN": 1.04, "r²SCAN+rVV10": 1.02, "RPBE": 1.08}, "reaction_energy_eV": {"HSE06": 0.48, "HISS": 0.57, "r²SCAN": 0.48, "r²SCAN+rVV10": 0.49, "RPBE": 0.35}, "eV over the neutral passivated site alone and H₂S in the gas": {"start": {"HSE06": -0.22, "HISS": -0.35, "r²SCAN": -0.48, "r²SCAN+rVV10": -0.85, "RPBE": 0.42}, "top": {"HSE06": 1.4, "HISS": 1.4, "r²SCAN": 1.04, "r²SCAN+rVV10": 0.66, "RPBE": 1.85}, "end": {"HSE06": 0.26, "HISS": 0.22, "r²SCAN": 0.0, "r²SCAN+rVV10": -0.36, "RPBE": 0.77}}, "agreement_of_the_functionals": {"spread_of_the_barrier": "0.31 eV, or 19% of HSE06's barrier", "all_give_the_reaction_energy_one_sign": true}, "paths": {"HSE06": {"distance_along_it_angstrom": [0.0, 1.44, 2.15, 3.42, 4.7, 7.56, 7.58], "uncorrected_energy_eV": [0.0, 0.31, 0.08, 0.62, 1.76, 0.48, 0.48], "lengths_angstrom": {"Si4–H290": [1.48, 1.49, 1.48, 1.51, 2.04, 2.42, 2.42], "Si4–S291": [3.6, 3.76, 3.57, 3.55, 3.23, 2.15, 2.16], "Hf266–S291": [2.71, 2.67, 2.72, 2.75, 2.62, 3.8, 3.8], "H290–H293": [2.31, 1.62, 2.09, 1.36, 0.79, 0.75, 0.75], "S291–H293": [1.34, 1.33, 1.33, 1.38, 2.22, 2.82, 2.82]}}, "r²SCAN": {"distance_along_it_angstrom": [0.0, 1.29, 2.14, 3.7, 4.75, 5.8, 6.88], "uncorrected_energy_eV": [0.0, 0.33, 0.37, 1.66, 1.05, 0.61, 0.48], "lengths_angstrom": {"Si4–H290": [1.48, 1.49, 1.49, 2.07, 2.21, 2.33, 2.43], "Si4–S291": [3.61, 3.86, 3.62, 3.26, 2.4, 2.22, 2.17], "Hf266–S291": [2.71, 2.69, 2.75, 2.61, 2.94, 3.34, 3.75], "H290–H293": [2.32, 1.59, 1.49, 0.78, 0.75, 0.75, 0.75], "S291–H293": [1.34, 1.34, 1.36, 2.24, 2.38, 2.65, 2.82]}}}, "hydrogen's_vibrations_in_r²SCAN": {"moving_atoms_with_all_others_held": ["H290", "H293"], "harmonic_modes_per_cm": {"start": [551, 641, 787, 810, 2192, 2653], "top": ["172i", 251, 459, 596, 794, 3701], "end": [176, 373, 479, 500, 670, 4254]}, "zero_point_energy_to_add_eV": {"barrier": {"H": -0.114, "D": -0.08}, "reverse_barrier": {"H": -0.04, "D": -0.029}, "reaction_energy": {"H": -0.073, "D": -0.052}}}, "rates": {"about": "Estimates as (kT/h) exp(−barrier/kT), with any zero-point term above, and with no entropy or tunnelling. They are for atoms that already lie as at that end, so the supply of a reactant isn't in them. A barrier under 0.15 eV has none, nor has a path with no top between its ends, or an end that is held or that lies over a dip. The isotope ratio is from the harmonic partition functions of the modes above. An error of 0.1 eV is a factor of 18 at 125 °C, and of 6 at 400 °C.", "forward at 125 °C": {"log10_per_second": {"HSE06": -6.1, "HISS": -7.8, "r²SCAN": -5.0, "r²SCAN+rVV10": -4.8, "RPBE": -3.9}, "spread_in_decades": 3.9, "rate_over_that_with_D_for_every_moving_H": 2.2}, "forward at 400 °C": {"log10_per_second": {"HSE06": 1.9, "HISS": 0.9, "r²SCAN": 2.5, "r²SCAN+rVV10": 2.7, "RPBE": 3.2}, "spread_in_decades": 2.3, "rate_over_that_with_D_for_every_moving_H": 1.6}, "reverse at 125 °C": {"log10_per_second": {"HSE06": -1.0, "HISS": -1.5, "r²SCAN": 0.3, "r²SCAN+rVV10": 0.5, "RPBE": -0.2}, "spread_in_decades": 2.0, "rate_over_that_with_D_for_every_moving_H": 1.8}, "reverse at 400 °C": {"log10_per_second": {"HSE06": 4.9, "HISS": 4.6, "r²SCAN": 5.7, "r²SCAN+rVV10": 5.8, "RPBE": 5.4}, "spread_in_decades": 1.2, "rate_over_that_with_D_for_every_moving_H": 1.7}}, "electrons_in_HSE06": {"gap of Si₀.₇₅Ge₀.₂₅, eV": 0.91, "start": {"iao_charges": {"H290": -0.12, "S291": -0.05, "H292": 0.14, "H293": 0.15, "Si4": 0.71}}, "top": {"iao_charges": {"H290": 0.02, "S291": -0.5, "H292": 0.11, "H293": 0.08, "Si4": 0.9}, "localised orbitals over the valence edge of Si₀.₇₅Ge₀.₂₅": [{"eV": -1.77, "spin": "both", "filling": 1.0, "largest_shares": {"S291": 0.37}}]}, "end": {"iao_charges": {"H290": 0.01, "S291": -0.3, "H292": 0.12, "H293": 0.02, "Si4": 0.81}}}, "ends_in_HSE06": {"start": [{"atom": "H290", "bonds_angstrom": {"Si4": 1.479}}, {"atom": "S291", "bonds_angstrom": {"H293": 1.339, "H292": 1.347, "Hf266": 2.708}, "bond_angles_degrees": [89.9, 94.6, 110.5]}, {"atom": "H292", "bonds_angstrom": {"S291": 1.347}}, {"atom": "H293", "bonds_angstrom": {"S291": 1.339}}, {"atom": "Si4", "bonds_angstrom": {"H290": 1.479, "O110": 1.644, "Ge10": 2.34, "Ge15": 2.341}, "bond_angles_degrees": [106.0, 106.1, 106.9, 110.4, 111.0, 116.4]}], "end": [{"atom": "H290", "bonds_angstrom": {"H293": 0.751}}, {"atom": "S291", "bonds_angstrom": {"H292": 1.339, "Si4": 2.155}, "bond_angles_degrees": [98.3]}, {"atom": "H292", "bonds_angstrom": {"S291": 1.339}}, {"atom": "H293", "bonds_angstrom": {"H290": 0.751}}, {"atom": "Si4", "bonds_angstrom": {"O110": 1.619, "S291": 2.155, "Ge15": 2.385, "Ge10": 2.389}, "bond_angles_degrees": [98.9, 99.3, 107.6, 109.3, 113.7, 124.8]}]}, "near_atoms_in_HSE06_angstrom": {"start": {"H293": [-0.53, -1.63, -1.58], "H290": [-0.19, -0.31, 0.28], "Si4": [-0.98, -0.99, 1.33], "S291": [-0.85, -0.51, -2.24], "H292": [0.42, -0.23, -2.6], "O115": [1.99, 1.67, -0.07], "O152": [0.08, 2.48, -1.63], "O110": [-2.03, -2.07, 0.67], "Si185": [1.69, 2.16, -1.57], "Ge10": [-2.28, 0.57, 2.49], "Ge15": [0.52, -2.24, 2.61], "O199": [2.13, 0.97, -2.59], "Si5": [2.42, 2.31, 1.39], "O108": [3.22, -2.24, 1.04], "O109": [-2.23, 3.25, 0.98], "Si13": [0.59, 3.28, 2.5], "Si14": [3.43, 0.55, 2.52], "Si18": [-0.78, 1.89, 3.84], "O177": [3.07, -2.51, -1.88], "Ge23": [1.96, -0.77, 3.88], "O117": [1.7, -3.99, -0.16], "O155": [-2.87, -2.41, -2.35], "Si3": [-3.04, -3.28, 1.15], "Hf266": [-2.07, -1.99, -4.16], "Si211": [2.31, 1.15, -4.22], "O134": [1.38, -0.06, -4.8], "O223": [1.02, -4.13, -2.63], "O267": [-1.93, 2.0, -4.28], "O192": [0.44, -2.45, -4.49], "Si29": [0.54, 0.55, 5.27], "Si19": [-3.58, -0.87, 3.89], "O187": [-3.05, -0.14, -4.51], "Si166": [1.63, -1.59, -5.26], "Si198": [0.25, -4.05, -4.06]}, "top, those over 0.1 Å from the start": {"H293": [0.0, 0.0, 0.0], "H290": [0.3, 0.2, 0.7], "Si4": [-1.13, -1.11, 1.32], "S291": [-0.76, -0.9, -1.88], "H292": [0.4, -0.37, -2.31], "O110": [-2.2, -2.14, 0.73], "O155": [-2.99, -2.45, -2.27], "Si3": [-3.18, -3.4, 1.17], "Hf266": [-2.02, -1.91, -3.93]}, "end, those over 0.1 Å from the start": {"H293": [0.38, 0.75, 1.27], "H290": [0.8, 0.28, 1.66], "Si4": [-1.08, -1.12, 1.08], "S291": [-0.37, -0.83, -0.93], "H292": [0.83, -0.32, -0.64], "O115": [2.06, 1.74, -0.1], "O110": [-2.31, -2.14, 0.78], "Ge10": [-2.26, 0.52, 2.36], "Ge15": [0.46, -2.26, 2.49], "O155": [-2.77, -2.42, -2.29], "Si3": [-3.21, -3.42, 1.2], "O192": [0.39, -2.39, -4.37], "O187": [-2.92, -0.14, -4.41]}}, "other_routes_in_r²SCAN": ["Its top lies 0.00 eV over the given one's.", "Its top lies 0.29 eV over the given one's."], "run_times": ["r²SCAN relaxation in our DFT code (289 atoms): 197 s on 16 vCPUs (AMD EPYC).", "r²SCAN single point with a search for lower states in our DFT code, 4 runs (289 to 292 atoms): 242 to 449 s each on 32 vCPUs (AMD EPYC, Intel Xeon).", "sketches of the reaction's routes from a model of springs: 7 s on 2 vCPUs (AMD EPYC).", "searches for saddles and their ends with a learned potential, and not DFT (292 atoms): 137 s on one shared H100.", "r²SCAN single point in our DFT code, 4 runs (292 atoms): 94 to 329 s each on 16 vCPUs (AMD EPYC, Intel Xeon).", "r²SCAN relaxation of a reaction's end in our DFT code, 8 runs (292 atoms): 268 to 899 s each on 16 vCPUs (AMD EPYC, AMD EPYC 9755, Intel Xeon, Intel Xeon 6975P-C).", "r²SCAN elastic band in our DFT code, 3 runs (292 atoms): 1,264 to 2,335 s each on 32 vCPUs (AMD EPYC, Intel Xeon).", "HSE06 relaxation in our DFT code (289 atoms): 642 s on 32 vCPUs (AMD EPYC).", "HSE06 single point with a search for lower states in our DFT code (289 atoms): 87 s on one H200.", "HSE06 relaxation of a reaction's end in our DFT code, 2 runs (292 atoms): 627 to 652 s each on 32 vCPUs (AMD EPYC 9755, Intel Xeon).", "HSE06 elastic band in our DFT code (292 atoms): 245 s on one H100.", "HSE06 single point with a search for lower states in our DFT code, 3 runs (292 atoms): 81 to 82 s each on one H100.", "HISS single point with a search for lower states in our DFT code, 4 runs (289 to 292 atoms): 101 to 106 s each on one H100.", "RPBE single point with a search for lower states in our DFT code, 4 runs (289 to 292 atoms): 91 to 138 s each on 32 vCPUs (AMD EPYC, Intel Xeon).", "r²SCAN+rVV10 single point with a search for lower states in our DFT code, 4 runs (289 to 292 atoms): 119 to 210 s each on 32 vCPUs (AMD EPYC, Intel Xeon).", "r²SCAN displacements of hydrogen in our DFT code, 3 runs (292 atoms): 1,353 to 2,232 s each on 16 vCPUs (Intel Xeon)."]}